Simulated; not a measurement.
{"formula": "CrAl5", "space_group": "P6_322", "property": "plasma frequency and Fermi velocity", "method": {"name": "r²SCAN", "program": "The DFT code and BoltzTraP2 26.3.1", "known_error": "In our tests on 28 metals, its plasma frequencies missed the measured ones by 13% in the median and were mostly too high, most of all in the magnets Fe and FeSn, at 1.7 and 2.6 times the measured."}, "notes": ["BoltzTraP2 interpolated the bands from 1334 irreducible k-points. The sums over the Fermi surface are at 300 K, without spin–orbit coupling, averaged over magnetic domains. The plasma frequency is Drude's, unscreened. All electrons are taken to have one mean free path λ, which isn't calculated. Correlations that make electrons heavier are left out.", "These are the figures of the magnetic order that is given, and can change much with that order.", "The remaining notes are on the crystal's structure and ground state.", "r²SCAN puts the magnetic metals Cr, Fe and Co too low in energy beside many of their compounds, so one that has been made can seem unstable, most of all where that element is among its competing phases.", "r²SCAN can give a metal moments that are too large, or that the real one lacks, and can choose the wrong order."], "caution": "The crystal's structure or ground state is in some doubt; see the notes after the results.", "structure": {"cell": {"a": 4.83, "c": 8.849}, "sites": [["Cr", "2c", "1/3", "2/3", 0.25], ["Al", "2b", 0, 0, 0.25], ["Al", "2d", "1/3", "2/3", 0.75], ["Al", "6g", 0.6602, 0, 0]], "relaxed_in": "r²SCAN", "starting_structure": "a guess, made by putting other elements into another crystal's structure, and relaxing or resizing it with learned potentials"}, "values": {"plasma_frequency_eV": 2.47, "rms_fermi_velocity_1e5_m_per_s": 3.27, "resistivity_times_mean_free_path_1e-16_ohm_m2": 29.3, "lowest_plasma_frequency_eV": 2.44, "highest_plasma_frequency_eV": 2.53, "resistivity_times_mean_free_path_along_best_axis_1e-16_ohm_m2": 28.8, "resistivity_times_mean_free_path_along_worst_axis_1e-16_ohm_m2": 29.6}, "ground_state": {"method": "r²SCAN", "program": "dft", "energy_above_hull_meV_per_atom": 46, "magnetic_order": "antiferromagnetic"}, "notes_on_the_results": {"notes": ["The plasma frequency is 2.44 eV in the ab plane and 2.53 along c, with a root mean square of 2.47. On their own k-mesh, these sums have 0.33 states per eV and atom at the Fermi level.", "The resistivity times λ is 29.6 × 10⁻¹⁶ Ω m² in the ab plane and 28.8 along c, with a harmonic mean of 29.3.", "The remaining notes are on the crystal's structure and ground state.", "In its magnetic order, a distortion strains the crystal by up to 0.8% and shifts atoms by up to 0.02 Å, which is averaged out in the structure that is given."]}, "run_times": {"this_property": ["r²SCAN single point with band energies, 9 runs (24 atoms, 324 k-points, spin-polarised): from 73 s (bands at 445 k-points) to 4.4 min (bands at 320 k-points) on 16 vCPUs, summing to 17 min.", "BoltzTraP2, band interpolation and Boltzmann transport, 4 runs (24 atoms): from 3 s (16 bands, 69 irreducible k-points) to 13 s (18 bands, 1,334 irreducible k-points) on 4 vCPUs (Intel Xeon), summing to 24 s.", "Together these used 4.4 vCPU-hours."]}}